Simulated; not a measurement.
{"formula": "Sr2P2S6", "space_group": "P2_1/c", "property": "core-level binding energy in X-ray photoemission", "of": {"line": "Sr 3d5/2"}, "method": {"name": "HSE06 without the valence electrons' spin–orbit coupling, with a core electron taken out of one atom in a supercell of 40 atoms, and the valence electrons relaxed (ΔSCF)", "program": "dft", "known_error": "In our tests without moments, this calculation in HSE06 put 15 measured lines of elements past Ti too low by 0.4 to 2.8 eV, so only differences between one element's crystals should be set against measurements."}, "notes": ["The hole leaves the supercell charged. The DFT code adds 0.46 eV for its periodic images, with the electrons' permittivity of 4.5 to 4.6 that it gives in r²SCAN.", "Counted from the valence band's top, an energy tells as much of that top as of the atom's charge, and a spectrum that is counted from the Fermi level would lie higher.", "The energies are the calculation's own, with no measured line to set their scale. In the supercell, the DFT code's search for a lower state of the electrons was off. Satellites, vibrations and surfaces are left out.", "The remaining notes are on the crystal's structure and ground state.", "The gap in r²SCAN is typically 20 to 30% too narrow, by our tests."], "structure": {"cell": {"a": 6.718, "b": 7.63, "c": 11.441, "beta": 124.26}, "sites": [["Sr", "4e", 0.2092, 0.1133, 0.2493], ["P", "4e", 0.1285, 0.6071, 0.0655], ["S", "4e", 0.0894, 0.2024, 0.9415], ["S", "4e", 0.2794, 0.688, 0.9633], ["S", "4e", 0.3602, 0.5037, 0.2588]], "relaxed_in": "r²SCAN", "starting_structure": "a calculated one from the Materials Project"}, "values": {"binding_energy_from_the_valence_band_top_eV": 131.21, "counted_from": "the valence band's top"}, "ground_state": {"method": "r²SCAN", "program": "dft", "energy_above_hull_meV_per_atom": 0, "magnetic_order": "none"}, "notes_on_the_results": {"notes": ["The same calculation in plain r²SCAN gives 133.00 eV. Part of that difference is the core's own, and alike in all of the element's crystals."]}, "run_times": {"this_property": ["HSE06 single point (20 atoms, 18 k-points): 2.8 min on 16 vCPUs (Intel Xeon).", "r²SCAN DFPT permittivity and Born charges with their ground state (20 atoms, 24 k-points, 192-point k-mesh for the field's response in a reduced basis): 96 s on 16 vCPUs (AMD EPYC).", "pydefect, image-charge correction: 2 s on 4 vCPUs (AMD EPYC).", "HSE06 ΔSCF core-level binding energy from a ground state and a spin-polarised core-hole run (40 atoms, 9 k-points): 8.3 min on 32 vCPUs (AMD EPYC).", "r²SCAN single point (20 atoms, 18 k-points): 11 s on 4 vCPUs (Intel Xeon).", "r²SCAN ΔSCF core-level binding energy from a ground state and a spin-polarised core-hole run (40 atoms, 9 k-points): 29 s on 16 vCPUs (AMD EPYC).", "Together these used 5.8 vCPU-hours."]}}